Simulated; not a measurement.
{"what": "The least recoil energy that knocks RuO off a surface, as in sputtering and in the ion step of plasma atomic layer etching", "surface": "bare Ru(0001), then modified (added O: 9 in the cell, or 11.9 per nm²)", "kick": "It's given to the group RuO, led by its Ru, with ligands that it shared with its neighbours, along the outward normal. All its atoms get the same velocity, whereas a real collision usually hits one. Of a recoil of the Ru alone, only 86% would be the motion of the group as a whole, so its threshold could be quite different.", "series": "Other records change the material, its ending, the modifier, its coverage, the kicked atoms or the angle.", "method": "Born–Oppenheimer molecular dynamics in plane-wave PAW DFT, with r²SCAN in VASP, a cutoff of 400 eV and no dipole correction. It has a shifted 2×2 mesh, Gaussian smearing of 0.2 eV, whose free energy it follows, and the PAW files O and Ru.", "search": "The kicked atoms are given one common velocity, and the rest start still, at 0 K. Velocity Verlet moves them on VASP's forces, with no thermostat and a time step that keeps each move under about 0.1 Å. As bonds stretch, the electrons are solved again from spin-polarised starts, and a lower state is taken. A trial near the threshold then goes back to about where that state became the lower. The energy that it still gains is added to the outward motion of the kicked atoms and their ligands. A trial ends once the leading atom has turned back, or has come clear, with whatever it carries, by 2.5 Å more than the covalent radii's sum and at least 4 Å, or by 0.8 Å less once it's over the whole slab and pulled by under 0.2 eV/Å. One that does neither in 1.6 ps or 700 steps, or that nears the slab's next image, counts as not leaving. One that is clear counts as leaving if it has energy to spare. That is its kinetic energy along the normal, less the binding that remains and the numerical drift of the total energy, of which a hot molecule, or one with atoms that weren't kicked, is charged only its rise's share. The binding comes from the slab and the fragment calculated apart, each neutral and as it stands. Kicks are tried until one that takes it off and one that doesn't lie within 6%. That assumes that a stronger kick never does less, which can fail where the atom runs into others or can take them with it. Where that seemed likely, a weaker kick was tried too.", "limits": "This is one site and one direction, and counts only the first flight. What leaves is taken to be neutral, and the electrons stay in their lowest state that was found. Their total spin is free to change, which a real flight may be too quick for, and would then cost more. There are no vibrations, which would spread the threshold, and no spin–orbit coupling, which would lower it for a heavy open-shell atom. It isn't the ion energy at which sputtering begins, since an ion passes on only part of its energy, and that has to be turned outwards.", "check_against_measurements": "Three thresholds in r²SCAN were checked against electron-beam damage. A threshold's largest part is the energy to free an atom, which was checked by 24 elements' cohesive energies, without zero-point or spin–orbit terms. In r²SCAN those are a mean of 0.36 eV (6%) off, and the differences between elements 0.51 eV (25%), of which 94% have the right sign. The three thresholds meet the marks that were set beforehand, but those differences miss theirs, of 20%, so a comparison between elemental solids is rough. Ru's own cohesive energy is 6.36 eV, 5.7% under the measured one (Kittel, 2005). Its bonds to other elements weren't checked.", "slab": "Ru₆₀O₉, over 76 Å². The slab was cut from the bulk crystal, with 5 atomic layers. The lowest 2 are held at the bulk's places. The modified layer is the lowest, in r²SCAN+rVV10 in our DFT code, of those that learned potentials proposed after 13,062 trial structures. A plasma leaves a layer that is less ordered, and often thicker. Its lattice is r²SCAN+rVV10's, from our DFT code. Its free atoms were relaxed in r²SCAN in VASP, to a largest force of 0.03 eV/Å.", "threshold_in_r²SCAN": {"eV": 10.4, "between_eV": [10.09, 10.65], "found": "as the middle of those two kicks, to within 2.7%", "the_Ru_leaves_just_above_it_as": "Ru"}, "the_kicked_atoms": {"about": "In r²SCAN, before the kick. Bonds are judged by distance, up to 1.25 times the covalent radii's sum, but none is counted between a compound's cations, and only one for an H on a non-metal. Bader's charges scatter by about 0.1 e between like atoms.", "kicked_mass_Da": 117.1, "depth_of_the_Ru_under_the_highest_atom_Å": 1.2, "bonds_to_the_rest_Å": {"Ru–Ru": [2.69, 2.69, 2.69, 2.69, 2.69, 2.7, 2.7, 2.7, 2.7], "Ru–O": [1.97, 1.98], "O–Ru": [1.99, 1.99]}, "bonds_within_the_group_Å": {"Ru–O": [1.98]}, "in_the_way": "Going straight, a kicked Ru would pass 1.57 Å from O 67. They're 1.97 Å apart at rest, and their covalent radii sum to 2.12. So it probably has to squeeze past, and the threshold may not be a measure of its bonds alone.", "Bader_charges_e": {"the_kicked_Ru": 0.71, "the_whole_group": -0.03, "mean_of_the_atoms_that_hold_it": {"O": -0.74, "Ru": 0.32}}}, "frozen_removal_energy": {"about": "The energy to take the kicked atoms far away with every atom frozen, theirs and the slab's, as single points on the r²SCAN structure. The slab and the free atoms are each neutral, and each the lowest that a few starting spins led to. The other methods start from r²SCAN's electronic states, and only rVV10 has long-range dispersion. Nothing relaxes, so it's more than a desorption energy.", "eV": {"r²SCAN": 10.04, "r²SCAN+rVV10": 10.61, "PBEsol": 11.43, "RPBE": 8.32}, "the_methods": "agree that it costs energy", "spread_eV": 3.11, "spread_%_of_r²SCAN's": 31.0, "moments_in_r²SCAN_μB": {"free RuO": 4, "the slab that is left": 0.0}}, "trials_in_r²SCAN": [{"kick_eV": 8.576, "outcome": "the Ru turned back", "after_fs": 153, "steps_calculated": 53, "highest_rise_of_the_group's_centre_Å": 2.7, "gained_by_changes_of_spin_state_eV": 0.01, "drift_of_the_total_energy_%_of_the_kick": -0.1}, {"kick_eV": 10.09, "outcome": "the Ru turned back", "kicked_atoms_that_the_Ru_left_behind": ["O"], "after_fs": 468, "steps_calculated": 159, "highest_rise_of_the_group's_centre_Å": 4.05, "gained_by_changes_of_spin_state_eV": 0.45, "drift_of_the_total_energy_%_of_the_kick": 1.9}, {"kick_eV": 10.65, "outcome": "Ru leaves", "kicked_atoms_that_the_Ru_left_behind": ["O"], "after_fs": 205, "steps_calculated": 75, "highest_rise_of_the_group's_centre_Å": 4.04, "kinetic_energy_along_the_normal_eV": 0.61, "binding_that_remains_eV": 0.41, "spare_eV": 0.08, "gained_by_changes_of_spin_state_eV": 0.19, "drift_of_the_total_energy_%_of_the_kick": 1.2}, {"kick_eV": 11.24, "outcome": "Ru leaves", "kicked_atoms_that_the_Ru_left_behind": ["O"], "after_fs": 202, "steps_calculated": 72, "highest_rise_of_the_group's_centre_Å": 4.17, "kinetic_energy_along_the_normal_eV": 0.82, "binding_that_remains_eV": 0.39, "spare_eV": 0.38, "gained_by_changes_of_spin_state_eV": 0.01, "drift_of_the_total_energy_%_of_the_kick": 0.5}, {"kick_eV": 14.36, "outcome": "RuO leaves", "after_fs": 141, "steps_calculated": 56, "highest_rise_of_the_group's_centre_Å": 4.6, "kinetic_energy_along_the_normal_eV": 4.0, "binding_that_remains_eV": 0.22, "spare_eV": 3.75, "gained_by_changes_of_spin_state_eV": 0.01, "drift_of_the_total_energy_%_of_the_kick": 0.3}], "tests_of_the_method": {"The frozen removal energy in r²SCAN on a shifted 4×4 mesh": {"eV": 10.04, "difference_eV": 0.0, "difference_%": 0.0}}, "structure": {"about": "In Å, with atoms counted from 0.", "cell": [[9.343, 0.0, 0.0], [-4.671, 8.091, 0.0], [0.0, 0.0, 23.7]], "symbols": ["Ru", "Ru", "Ru", "Ru", "Ru", "Ru", "Ru", "Ru", "Ru", "Ru", "Ru", "Ru", "Ru", "Ru", "Ru", "Ru", "Ru", "Ru", "Ru", "Ru", "Ru", "Ru", "Ru", "Ru", "Ru", "Ru", "Ru", "Ru", "Ru", "Ru", "Ru", "Ru", "Ru", "Ru", "Ru", "Ru", "O", "O", "O", "Ru", "Ru", "Ru", "Ru", "Ru", "Ru", "Ru", "Ru", "Ru", "Ru", "Ru", "Ru", "O", "O", "Ru", "Ru", "Ru", "Ru", "Ru", "Ru", "Ru", "Ru", "Ru", "Ru", "Ru", "Ru", "O", "O", "O", "O"], "positions": [[-1.557, 5.394, 2.0], [3.114, 0.0, 2.0], [0.779, 1.348, 2.0], [0.779, 4.045, 2.0], [0.779, 6.742, 2.0], [3.114, 2.697, 2.0], [3.114, 5.394, 2.0], [7.786, 0.0, 2.0], [5.45, 1.348, 2.0], [5.45, 4.045, 2.0], [-3.893, 6.742, 2.0], [-1.557, 2.697, 2.0], [-0.779, 4.045, 4.126], [-0.779, 6.742, 4.126], [1.557, 0.0, 4.126], [1.557, 2.697, 4.126], [1.557, 5.394, 4.126], [3.893, 1.348, 4.126], [3.893, 4.045, 4.126], [3.893, 6.742, 4.126], [6.228, 0.0, 4.126], [6.228, 2.697, 4.126], [-3.114, 5.394, 4.126], [-0.779, 1.348, 4.126], [-1.559, 5.391, 6.28], [3.108, -0.004, 6.229], [0.778, 1.341, 6.229], [0.781, 4.05, 6.227], [-0.782, 4.046, 8.388], [-0.776, 6.748, 8.389], [1.56, 0.007, 8.435], [1.558, 2.695, 8.387], [-1.56, 5.39, 10.578], [3.079, -0.001, 10.555], [0.795, 1.318, 10.556], [0.79, 4.067, 10.542], [3.903, 1.339, 11.777], [-0.775, 6.75, 11.777], [1.542, 2.702, 11.777], [3.113, 2.695, 6.28], [7.779, -2.701, 6.229], [5.45, -1.356, 6.229], [5.453, 1.353, 6.227], [3.889, 1.349, 8.387], [3.896, 4.051, 8.388], [6.231, -2.691, 8.436], [6.23, -0.003, 8.387], [3.111, 2.693, 10.578], [7.75, -2.697, 10.555], [5.467, -1.379, 10.555], [5.462, 1.37, 10.541], [8.575, -1.359, 11.777], [3.897, 4.053, 11.777], [7.784, -0.002, 6.28], [12.45, -5.398, 6.229], [10.121, -4.053, 6.229], [10.124, -1.344, 6.227], [8.561, -1.348, 8.387], [8.567, 1.354, 8.388], [10.903, -5.388, 8.435], [10.901, -2.699, 8.387], [7.783, -0.004, 10.578], [12.422, -5.394, 10.555], [10.138, -4.076, 10.555], [10.133, -1.327, 10.541], [13.246, -4.055, 11.777], [8.568, 1.356, 11.777], [10.885, -2.692, 11.777], [6.213, 0.005, 11.777]], "held_atoms": [0, 1, 2, 3, 4, 5, 6, 7, 8, 9, 10, 11, 12, 13, 14, 15, 16, 17, 18, 19, 20, 21, 22, 23], "kicked_atoms": [32, 37], "direction_of_the_kick": [0, 0, 1], "moves_of_over_0.2_Å_by_the_end_of_the_trial_at_10.65_eV": {"Ru 32": [0.18, 0.31, 4.71], "O 65": [-0.16, 0.17, -0.28], "O 67": [0.23, -0.06, -0.28]}}, "run_times": ["r²SCAN relaxation in VASP (69 atoms): 2,012 s on 32 vCPUs (AMD EPYC).", "single point in VASP (r²SCAN), 7 runs (67 to 69 atoms): 291 to 1,854 s each on 32 vCPUs (AMD EPYC).", "single points of a free atom or molecule in VASP, in several spin states (r²SCAN), 3 runs (1 to 2 atoms): 216 to 631 s each on 16 vCPUs (AMD EPYC, Intel Xeon).", "a leg of a r²SCAN trajectory in VASP, 22 runs (69 atoms): 2,778 to 10,141 s each on 32 vCPUs (AMD EPYC, Intel Xeon).", "single points in VASP (r²SCAN, r²SCAN+rVV10, PBEsol, RPBE), 2 runs (67 to 69 atoms): 499 to 656 s each on 32 vCPUs (AMD EPYC, Intel Xeon).", "single points of a free atom or molecule in VASP, in several spin states (r²SCAN, r²SCAN+rVV10, PBEsol, RPBE) (2 atoms): 305 s on 16 vCPUs (AMD EPYC).", "r²SCAN single point in VASP, with Bader's charges by critic2 (69 atoms): 343 s on 32 vCPUs (Intel Xeon)."]}